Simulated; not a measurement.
{"step": "CHNH2* → NH2* + CH*", "face": "NiAl(110)", "about": "Part of a network of reactions for the thermal atomic layer deposition of NiAl on itself. The slab was cut from the crystal at rev-vdW-DF2's lattice (a = 2.881 Å), and is 6.2 Å thick, with its lowest 50% of atoms held and Al and Ni outermost. In rev-vdW-DF2 it had the lowest surface energy of 8 endings of 5 low-index faces that aren't polar, each in its smallest cell, at chemical potentials midway between those of the film's equilibria with its two neighbouring solids. In rev-vdW-DF2's tests of this slab with Cl, CO and an adatom, a finer k-mesh than the energies' moved an energy of adsorption by up to 0.02 eV (1.2%), a wider cell (where the site was the same) by 0.01 eV (1.1%), and more held layers by 0.04 eV (2.9%), where the percentages are of those energies' mean size.", "method": "Plane-wave PAW DFT in our DFT code. rev-vdW-DF2 made the structures and vibrations, from starts that learned potentials proposed, and r²SCAN+rVV10, optB88-vdW and RPBE are single points on those structures. optB88-vdW is close kin to rev-vdW-DF2, so their agreement shows little, and RPBE has no dispersion, so it binds large fragments too weakly. A star marks what is adsorbed. Each fragment is alone in its cell on a clean face, where a film that grows is crowded and rough. Energies are electronic, with no zero-point energy unless they say so. The slab is Al32Ni32, with its lowest 32 atoms held, in a cell of 0.94 nm² by 22.5 Å, with a dipole correction. Its k-mesh is 2×2 shifted for structures and 3×3 for energies, which are extrapolated from a Gaussian smearing of 0.2 eV. Each energy had a search for lower electronic states. rev-vdW-DF2's also tested for a magnet, and the other methods have spin only where it found one. Wavenumbers are with the slab held still, so by the reduced mass the stretch of a bond to one of its atoms is too low, by up to about half where that atom is much the lighter. Reactants and products are each at their lowest found, and apart, from runs that aren't among those timed here. Atoms count as bonded within 1.22 times the sum of their covalent radii plus 0.1 Å, and hollows of different stacking aren't told apart.", "search": "The learned potential PET-MAD began 18 scans and 40 guesses with the bonds half made, and refined the lowest, which it also tried at 24 other places. Another learned potential climbed from 32 copies of the lowest tops. DFT tried 2 of the lowest paths, and a lower one may exist. Moves between sites and conformers are taken to be faster than the step. One calculator jumped between all these structures, which is the likely cause of any warning on its trajectory's energy.", "known_errors": ["Against 15 barriers of small molecules on Ru, Rh, Ir and NiAl, derived from measurements (three are those of functionals that match molecular beams, one of them RPBE), the mean absolute error was 0.41 eV (46% of the mean size) in rev-vdW-DF2, 0.50 (55%) in r²SCAN+rVV10, 0.35 (39%) in optB88-vdW and 0.16 (18%) in RPBE. On average rev-vdW-DF2 put the 7 from the gas 0.56 eV (77%) too low, the 5 splittings on the surface 0.29 eV (31%) too low and the 3 recombinations 0.28 eV (22%) too high. In rev-vdW-DF2, 29 differences between them of over 0.2 eV (0.87 on average) were 58% off, and 86% had the right sign. So rev-vdW-DF2 missed our pass mark (0.2 eV and 25%, with differences under 50% off and 85% right in sign). RPBE met it. Trends between faces are barely tested. No measured case had a halogen, a precursor or a large ligand, or was on Mo or a silicide.", "A random 162 steps were searched again on PET-MAD alone, about three times as hard and from another seed. In rev-vdW-DF2 its top was over 0.1 eV lower (about 14% of a typical barrier) in 24, and that much higher in 11. Only 10 of the lower ones were converged saddles that lead to the products, and those were at most 0.5 eV lower.", "As a test of the program alone, VASP made r²SCAN+rVV10 single points on the same structures for 1099 steps of smaller fragments without spin. Its barriers differed from our DFT code's by a mean 0.004 eV (0.6% of their mean size), and by at most 0.03."], "outcome": "The top is a saddle that was converged on DFT's forces, with a negative curvature along its mode. DFT relaxations from its two sides gave the structures before and after it. Those could stop at 0.05 eV/Å, so either may be a shelf and no true minimum.", "top_above_the_reactants_eV": {"rev-vdW-DF2": 0.91, "r²SCAN+rVV10": 0.92, "optB88-vdW": 0.92, "RPBE": 0.84, "range": "0.08 eV, 9% of their mean size (0.01 eV without RPBE)"}, "reaction_energy_eV": {"rev-vdW-DF2": -0.44, "r²SCAN+rVV10": -0.47, "optB88-vdW": -0.48, "RPBE": -0.43, "range": "0.05 eV, 11% of their mean size (0.04 eV without RPBE)", "signs": "agree"}, "rates": {"about": "By transition-state theory, at kT/h over the highest in free energy of the top and the two sides, with no tunnelling, diffusion or count of equivalent paths. Where two fragments meet, a constant is per site, and is to be multiplied by both coverages. The adsorbate's atoms vibrate harmonically on a rigid slab, with imaginary modes and those under 50 cm⁻¹ raised to that, which understates the entropy of what is loosely bound.", "°C": [200, 300, 400], "forward": {"rev-vdW-DF2_zero_point_change_to_the_top_eV": -0.13, "rev-vdW-DF2_prefactor_over_the_top_at_300_°C_per_s": "2.6e+13", "log10_rate_constant_per_s": {"rev-vdW-DF2": [5.0, 6.6, 7.7], "r²SCAN+rVV10": [4.8, 6.4, 7.6], "optB88-vdW": [4.8, 6.4, 7.6], "RPBE": [5.7, 7.1, 8.2], "range": [0.9, 0.7, 0.6], "range_without_RPBE": [0.2, 0.2, 0.1]}}, "backward": {"rev-vdW-DF2_zero_point_change_to_the_top_eV": -0.03, "rev-vdW-DF2_prefactor_over_the_top_at_300_°C_per_s": "1.6e+13", "log10_rate_constant_per_s": {"rev-vdW-DF2": [-1.0, 1.6, 3.3], "r²SCAN+rVV10": [-1.4, 1.2, 3.0], "optB88-vdW": [-1.5, 1.1, 2.9], "RPBE": [-0.2, 2.2, 3.9], "range": [1.3, 1.1, 1.0], "range_without_RPBE": [0.5, 0.5, 0.4]}}}, "in_rev-vdW-DF2": {"apart": {"CHNH2*": "C to 1 Al and 1 Ni; N to 1 Al", "CH*": "C to 2 Al and 2 Ni", "NH2*": "N to 2 Al"}, "along_the_path": {"before": {"eV_against_the_top_on_the_structures_mesh": -0.7, "parting_C1–N3_Å": 1.51, "bonded": "C to 1 Al and 2 Ni; N to 1 Al"}, "top": {"eV_against_the_top_on_the_structures_mesh": 0.0, "parting_C1–N3_Å": 2.18, "bonded": "C to 2 Al and 2 Ni; N to 1 Al"}, "after": {"eV_against_the_top_on_the_structures_mesh": -1.32, "parting_C1–N3_Å": 3.29, "bonded": "C to 2 Al and 2 Ni; N to 1 Al and 1 Ni"}}, "at_the_top": {"bonds_to_the_slab_Å": {"C1–Ni(s)": [1.91, 1.91], "C1–Al(s)": [2.27, 2.36], "N3–Al(s)": [1.87]}, "own_bonds_Å": {"C1–H2": 1.1, "N3–H4": 1.02, "N3–H5": 1.02}, "bader_charge_e": -1.27, "bader_charges_e": {"C1": -0.81, "H2": 0.06, "N3": -1.24, "H4": 0.36, "H5": 0.36}, "work_function_eV": {"clean": 4.89, "with_it": 4.31}, "d_band_centre_of_the_bonded_atoms_when_clean_eV": -1.53, "largest_move_of_a_slab_atom_Å": 0.21, "wavenumbers_cm-1": "288i 119 202 418 441 487 498 565 612 654 910 1490 2996 3383 3494", "structure_Å": "C1 0.00 0.00 1.10; H2 -0.32 0.22 2.12; N3 1.59 -1.12 2.07; H4 1.13 -1.82 2.65; H5 2.10 -0.45 2.65; Al(s) -1.69 1.20 -0.03; Al(s) 1.71 -1.21 0.20; Ni(s) 0.84 1.24 -0.08; Ni(s) -0.89 -1.21 -0.08"}}, "run_times": ["a search for a fragment's poses with the learned potential PET-MAD (69 atoms): 108 s on 16 vCPUs (AMD EPYC).", "a search for a step's saddles with the learned potential PET-MAD (69 atoms): 557 s on 16 vCPUs (AMD EPYC).", "rev-vdW-DF2 search for a saddle and its ends in our DFT code, with the learned potential PET-MAD choosing the steps, 2 runs (69 atoms): 249 to 270 s each on 16 vCPUs (AMD EPYC).", "rev-vdW-DF2 relaxation of a slab in our DFT code (64 atoms): 23 s on 16 vCPUs (AMD EPYC).", "rev-vdW-DF2 single point on a slab in our DFT code, with a search for lower electronic states, 3 runs (64 to 69 atoms): 11 to 148 s each on 16 vCPUs (AMD EPYC).", "r²SCAN+rVV10 single point on a slab in our DFT code, with a search for lower electronic states, 2 runs (64 to 69 atoms): 71 to 76 s each on 16 vCPUs (AMD EPYC).", "optB88-vdW single point on a slab in our DFT code, with a search for lower electronic states, 2 runs (64 to 69 atoms): 18 to 34 s each on 16 vCPUs (AMD EPYC).", "RPBE single point on a slab in our DFT code, with a search for lower electronic states, 2 runs (64 to 69 atoms): 17 to 33 s each on 16 vCPUs (AMD EPYC).", "searches for saddles and their ends with a learned potential, and not DFT (69 atoms): 11 s on one shared H100.", "rev-vdW-DF2 force constants of an adsorbate by finite differences in our DFT code (69 atoms): 366 s on 16 vCPUs (AMD EPYC)."]}